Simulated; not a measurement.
{"formula": "BaIr2In9", "space_group": "P6/mmm", "property": "pair of antisites", "of": {"defect": "two of Ba, In and Ir on each other's sites", "charge": 0}, "method": {"name": "r²SCAN supercell, relaxed in a fixed cell", "program": "dft", "known_error": "It wasn't checked against measurement; in our tests larger cells changed it by up to 0.52 eV, and may change it by more where the two atoms aren't neighbours or leave their sites."}, "notes": ["An element's sites are numbered in the order in which the structure lists them.", "The values leave out spin–orbit coupling."], "structure": {"cell": {"a": 8.92, "c": 4.33}, "sites": [["Ba", "1a", 0, 0, 0], ["Ir", "2c", "1/3", "2/3", 0], ["In", "3f", 0.5, 0, 0], ["In", "6m", 0.2075, 0.415, 0.5]], "relaxed_in": "r²SCAN", "starting_structure": "a measured one from the Crystallography Open Database"}, "values": {"energy_to_exchange_two_nearby_atoms_eV": null}, "ground_state": {"method": "r²SCAN", "program": "dft", "energy_above_hull_meV_per_atom": 0, "magnetic_order": "none"}, "notes_on_the_results": {"notes": ["Its energy isn't settled. Of the 18 atoms over 5.0 Å away, it moves 1 by more than the 0.5 Å that is allowed. The largest such move is Ba's 0.58 Å, so the supercell may be too small for it, or the crystal unstable. In a supercell of 48 atoms that repeats every 9.9 Å, the calculation gave 2.32 eV for the exchange of In2–Ir (2.91 Å). A lone swap's energy in this crystal may be very different, so nothing here counts as a value. A learned potential (PET-OMat) gave DFT its first guess. Ba–In2 (3.87 Å), In1–Ir (2.57 Å) and In1–Ir (5.04 Å) don't count, since on relaxing one of the two atoms goes back to its own site, or to another site of its element, or a like atom takes the site that it left."]}, "run_times": {"this_property": ["The learned potential PET-OMat, relaxations of a supercell with an antisite pair, 2 runs (48 atoms): 74 s (3 defect positions) and 2.3 min (5 defect positions) on 16 vCPUs (AMD EPYC).", "r²SCAN relaxation in a fixed cell, 7 runs (48 atoms, 18 k-points): from 54 s (6 steps) to 7.8 min (26 steps) on 16 vCPUs, summing to 20 min.", "r²SCAN single point, 12 runs (48 atoms): from 49 s (18 k-points, spin-polarised) to 9.0 min (128 k-points) on 16 vCPUs, summing to 33 min.", "r²SCAN single point, 2 runs (12 atoms): 24 s (72 k-points) and 90 s (512 k-points) on 4 vCPUs (Intel Xeon).", "Together these used 15 vCPU-hours.", "Its runs, timed or not, include those on the perfect crystal."]}}